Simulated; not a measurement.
{"formula": "RbLiSeO4", "space_group": "P6_3", "property": "elastic stiffness", "method": {"name": "r²SCAN, from the stresses under strains of about 1% with the atoms relaxed, at 0 K", "program": "dft", "known_error": "In our tests of r²SCAN on semiconductors and insulators without moments, the bulk modulus was typically 6% from the measured one (167 crystals), and the shear modulus 4%, mostly too high (57)."}, "notes": ["The constants are the independent ones, in Voigt's notation, with x along a and y in the plane of a and b.", "The first three moduli are a polycrystal's, as Hill's means of Reuss's and Voigt's bounds, and they give the sound speeds and the Debye temperature. The hydrostatic bulk modulus is a single crystal's, in the limit of zero pressure. The minimum conductivity is Cahill's estimate of what vibrations alone would carry in the same solid fully disordered, at high temperature, and isn't the crystal's.", "An elastically stable crystal can still have unstable vibrations.", "The remaining notes are on the crystal's structure and ground state.", "The gap in r²SCAN is typically 20 to 30% too narrow, by our tests."], "values": {"bulk_modulus_GPa": 34.2, "shear_modulus_GPa": 16.5, "young_modulus_GPa": 42.7, "poisson_ratio": 0.29, "elastically_stable": true, "elastic_constants_GPa": {"C11": 47.8, "C12": 25.8, "C13": 22.4, "C33": 74.6, "C44": 21.6}, "density_g_per_cm3": 3.38, "hydrostatic_bulk_modulus_GPa": 33.7, "bulk_modulus_bounds_GPa": [33.7, 34.6], "shear_modulus_bounds_GPa": [15.6, 17.5], "universal_anisotropy_index": 0.64, "bulk_over_shear_modulus": 2.07, "young_moduli_along_x_y_z_GPa": [32.2, 32.2, 61.0], "linear_compressibilities_along_x_y_z_per_TPa": [11.6, 11.6, 6.42], "longitudinal_sound_speed_km_per_s": 4.08, "transverse_sound_speed_km_per_s": 2.21, "mean_sound_speed_km_per_s": 2.47, "debye_temperature_K": 288, "minimum_lattice_thermal_conductivity_W_per_m_K": 0.73}, "structure": {"cell": {"a": 5.376, "c": 9.244}, "sites": [["Rb", "2a", 0, 0, 0], ["Li", "2b", "1/3", "2/3", 0.1824], ["Se", "2b", "1/3", "2/3", 0.7949], ["O", "2b", "1/3", "2/3", 0.9727], ["O", "6c", 0.0366, 0.384, 0.7382]], "relaxed_in": "r²SCAN", "starting_structure": "a calculated one from the Open Quantum Materials Database"}, "ground_state": {"method": "r²SCAN", "program": "dft", "energy_above_hull_meV_per_atom": 0, "magnetic_order": "none"}, "run_times": {"this_property": ["r²SCAN relaxation in a fixed cell for the elastic constants, 5 runs (14 atoms, 144 k-points): from 9 s (2 steps) to 42 s (5 steps) on 16 vCPUs (Intel Xeon), summing to 2.0 min."]}}